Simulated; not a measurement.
{"formula": "BiMg2O2(AsO4)", "space_group": "Cmcm", "property": "electronic permittivity and Born charges", "method": {"name": "HSE06 perturbation theory, with the ions held, on the structure from r²SCAN", "program": "dft", "known_error": "In our tests of HSE06 on 19 crystals without moments, the electronic permittivity was typically 2% from the measured one, and at worst 35% too low."}, "notes": ["The indices and the reflectance, at normal incidence, hold well below the gap and above the vibrations, and the polarisability is by Clausius and Mossotti's relation. A single permittivity is a mean over directions, and the single index and the reflectance follow from the mean electronic permittivity. The principal indices are listed lowest first, and the birefringence is their spread.", "Tensors have x along a and y in the plane of a and b, and a Born tensor is that of the atom at its site's listed position, with a row for each direction of the field. An element's sites are numbered in the structure's order.", "The values leave out spin–orbit coupling.", "The remaining notes are on the crystal's structure and ground state.", "With spin–orbit coupling a gap in r²SCAN is usually too narrow, so it needn't be nearer the real one than the gap without."], "caution": "Some of these results are doubtful; see the notes after them.", "structure": {"cell": {"a": 7.894, "b": 12.277, "c": 5.399}, "sites": [["Bi", "4c", 0, 0.0931, 0.25], ["Mg", "8g", 0.1952, 0.4081, 0.25], ["As", "4c", 0, 0.6982, 0.25], ["O", "8e", 0.1695, 0, 0], ["O", "8f", 0, 0.3825, 0.0051], ["O", "8g", 0.1759, 0.7729, 0.25]], "relaxed_in": "r²SCAN", "starting_structure": "a calculated one from the Materials Project"}, "values": {"electronic_permittivity": 3.31, "refractive_index": 1.82, "principal_refractive_indices": [1.773, 1.779, 1.902], "birefringence": 0.13, "reflectance_below_the_gap": 0.084, "electronic_polarisability_Å3_per_formula_unit": 13.6, "electronic_permittivity_tensor": [[3.14, 0, 0], [0, 3.17, 0], [0, 0, 3.62]], "born_charges_e": [{"site": "Bi", "mean": 3.42, "tensor": [[2.72, 0, 0], [0, 2.89, 0], [0, 0, 4.64]]}, {"site": "Mg", "mean": 2.21, "tensor": [[2.43, 0.23, 0], [0.29, 2.09, 0], [0, 0, 2.12]]}, {"site": "As", "mean": 3.4, "tensor": [[3.33, 0, 0], [0, 3.31, 0], [0, 0, 3.55]]}, {"site": "O1", "mean": -2.05, "tensor": [[-1.78, 0, 0], [0, -1.7, -0.35], [0, -1.13, -2.68]]}, {"site": "O2", "mean": -1.81, "tensor": [[-1.65, 0, 0], [0, -1.63, -0.42], [0, -0.54, -2.16]]}, {"site": "O3", "mean": -1.75, "tensor": [[-2.02, -0.33, 0], [-0.3, -1.86, 0], [0, 0, -1.38]]}]}, "ground_state": {"method": "r²SCAN", "program": "dft", "energy_above_hull_meV_per_atom": 12, "magnetic_order": "none"}, "notes_on_the_results": {"notes": ["The field's k-mesh was a little too coarse. So the response is corrected by two thirds of the change that r²SCAN shows from that mesh to a converged one, since HSE06's electronic permittivity changed by about that share in our tests. Uncorrected, its mean is 3.29.", "The structure's stability wasn't tested in HSE06. In r²SCAN a vibration at Γ is imaginary, at 34i cm⁻¹.", "The remaining notes are on the crystal's structure and ground state.", "Without spin–orbit coupling, a wide gap in r²SCAN of an oxide of Bi is typically within about 10% of the measured edge of absorption."]}, "run_times": {"this_property": ["HSE06 single point (20 atoms, 12 k-points): 39 s on 16 vCPUs (Intel Xeon).", "HSE06 DFPT permittivity and Born charges with their ground state (20 atoms, 12 k-points): 8.2 min on 16 vCPUs (Intel Xeon).", "r²SCAN DFPT permittivity and Born charges with their ground state (20 atoms, 12 k-points): 70 s on 4 vCPUs (AMD EPYC).", "r²SCAN DFPT permittivity and Born charges with their ground state (20 atoms, 48 k-points, 96-point k-mesh for the field's response in a reduced basis): 2.3 min on 16 vCPUs (Intel Xeon).", "Together these used 3.1 vCPU-hours."]}}